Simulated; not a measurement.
{"formula": "Ca2PuO6", "space_group": "Pnnm", "property": "relaxed structure and formation energy", "method": {"name": "r²SCAN", "program": "dft", "known_error": "On compounds of Pa to Cm in our tests, with or without rVV10, it missed over 50 measured formation enthalpies by 0.07 to 0.08 eV per atom and 147 volumes by 2.2% on average."}, "notes": ["A learned potential took the relaxation's first steps, and DFT finished it. No distortion of lower symmetry was looked for, except any that an order of spins or orbitals brings, so the crystal may be unstable against one.", "The values with spin–orbit coupling rest on a further run, with no atom moved and the spins started along c. All the others leave it out. With Pa to Cm we haven't tested the coupling's effect on the formation energy against measurement, and it can differ much between functionals and between programs.", "The hull is built from a list of measured and predicted phases of these elements, in the same method. Most of those were relaxed by a learned potential and then loosely by DFT, which in a few left the potential's cell as it was.", "In our tests the cohesive energies of Th to Cm missed by up to 1 eV per atom.", "The density takes Pu's mass number as 244.", "A label such as O1 counts that element's sites, in the structure's order.", "The formation energy is relative to fcc Ca, distorted δ-Pu (not its usual form, antiferromagnetic in r²SCAN, unlike the real metal) and O₂ molecules.", "Our list of phases has no other structure of this formula, so none was compared.", "A partly filled 5f shell has several states in r²SCAN, and a calculation can end in one that is up to 0.1 eV per atom above the lowest, with another gap and another ranking of the magnetic orders.", "The moments on plutonium are the spins alone, without the orbital moment, which opposes the spin and is usually as large or larger. The real moments on plutonium, and their order, may be quite different, or they may vanish.", "Plutonium has no stable isotope, so this crystal is radioactive.", "Its gap is called direct or indirect in the zone of the magnetic cell, which is twice as large as the crystal's primitive cell and folds its bands. r²SCAN puts the filled 5f levels of plutonium too high and the empty ones too low, so the real gap may be much wider than r²SCAN's, as it was by 1.5 to 2 eV in our tests of three dioxides.", "Its band edges weren't searched for again with spin–orbit coupling, so its gap with that may be too wide. Its two gaps alone don't show whether spin–orbit coupling has inverted the bands.", "With spin–orbit coupling a gap in r²SCAN is usually too narrow, unless the bands are inverted, so it needn't be nearer the real one than the gap without.", "r²SCAN can choose the wrong magnetic order, or give one to a crystal that really has none."], "caution": "Some of these results are doubtful; see the notes after them.", "values": {"formation_energy_eV_per_atom": -2.609, "energy_above_hull_meV_per_atom": 145, "cohesive_energy_eV_per_atom": 5.33, "band_gap_eV": 0.68, "gap_is_direct": true, "least_direct_gap_eV": 0.68, "density_g_per_cm3": 4.78, "volume_Å3_per_atom": 16.21, "magnetic_order": "antiferromagnetic", "kind_of_order_is_decided_in_this_method": false, "net_moment_μB_per_formula_unit": 0.0, "formation_energy_with_spin_orbit_eV_per_atom": -2.702, "band_gap_with_spin_orbit_eV": 0.46, "dimensions_of_bonding": 3, "is_polar": false, "nearest_neighbours_Å": {"Pu–O": 1.93, "Ca–O": 2.3}, "neighbours": {"Ca": "6 O (2 at 2.30, 2 at 2.35 and 2 at 2.42 Å) [CaO₆ octahedron, angles 66 to 110°]", "Pu": "6 O (2 at 1.93 and 4 at 1.96 Å) [PuO₆ octahedron, angles 84 to 96°]", "O1": "1 Pu at 1.93 Å and 2 Ca at 2.42 Å", "O2": "1 Pu at 1.96 Å and 2 Ca at 2.30 and 2.35 Å"}, "shortest_distances_of_other_pairs_Å": {"Ca–Pu": 3.44, "Ca–Ca": 3.71}, "lowest_mixture_of_other_formulas": [{"formula": "Ca2PuO5", "space_group": "P2_1/c", "share_of_atoms": 0.889, "formation_energy_eV_per_atom": -3.094, "structure_is_by_analogy": true}, {"formula": "O2", "space_group": "C2/m", "share_of_atoms": 0.111, "formation_energy_eV_per_atom": -0.028, "structure_is_from": "the Materials Project"}], "energy_above_that_mixture_meV_per_atom": 145}, "structure": {"cell": {"a": 5.543, "b": 5.785, "c": 9.101}, "sites": [["Ca", "4e", 0, 0, 0.2036], ["Pu", "2c", 0, 0.5, 0], ["O", "4g", 0.1738, 0.2112, 0], ["O", "8h", 0.1969, 0.6496, 0.1522]], "relaxed_in": "r²SCAN", "before_relaxation": {"source": "a calculated one from the Alexandria database", "space_group": "Pnnm", "cell": {"a": 5.587, "b": 5.815, "c": 9.278}, "sites": [["Ca", "4e", 0, 0, 0.2019], ["Pu", "2c", 0, 0.5, 0], ["O", "4g", 0.1749, 0.2095, 0], ["O", "8h", 0.1968, 0.6444, 0.1533]]}}, "notes_on_the_results": {"notes": ["Through its 6 O, Ca shares edges with 1 Ca and 2 Pu, and corners with 4 Ca (Ca–O–Ca 123°) and 2 Pu. Through its 6 O, Pu shares edges with 4 Ca, and corners with 4 Ca.", "The magnetic order is undecided, since the lowest states are too close to rank with confidence.", "The gap depends on the order: in r²SCAN and on the same k-points, another state, with no net moment, has a gap that is 0.10 eV narrower."]}, "run_times": {"relaxation_and_ground_state": ["The learned potential PET-OMat, first guess at the structure, which DFT may not use (18 atoms): 7 s on 4 vCPUs (AMD EPYC).", "r²SCAN single point, 7 runs (18 atoms): from 16 s (36 k-points, light settings) to 54 s (36 k-points, spin-polarised) on 4 vCPUs, summing to 3.1 min.", "r²SCAN single point, 17 runs (spin-polarised): from 32 s (18 atoms, 36 k-points, light settings) to 3.5 min (72 atoms, 24 k-points, light settings) on 16 vCPUs, summing to 21 min.", "r²SCAN single point (72 atoms, 24 k-points, spin-polarised, light settings): 6.2 min on 32 vCPUs (Intel Xeon).", "r²SCAN relaxation, 8 runs (spin-polarised): from 87 s (36 atoms, 32 k-points, 2 steps) to 5.3 min (18 atoms, 150 k-points, 7 steps) on 16 vCPUs (Intel Xeon), summing to 28 min.", "r²SCAN single point with band energies, 3 runs (36 atoms, spin-polarised): from 44 s (3×3×3 k-mesh, bands at 13 k-points) to 2.6 min (64 k-points, bands at 92 k-points) on 16 vCPUs (Intel Xeon), summing to 4.7 min.", "r²SCAN+SOC single point with band energies (36 atoms, 3×3×3 k-mesh, bands at 13 k-points): 11 min on 16 vCPUs (Intel Xeon).", "Together these used 21 vCPU-hours."]}}